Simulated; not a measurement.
{"material": "amorphous Nb₀.₇Hf₀.₃O₂.₃₅ on GaN", "family": "amorphous insulators on GaN and silicon carbide", "design": {"channel": "GaN", "host": "Nb", "guest": "Hf", "share": 0.3, "nitrogen": 0}, "what": "one periodic stack of amorphous Nb₀.₇Hf₀.₃O₂.₃₅ and GaN(0001), with two interfaces", "formula": "Ga120Hf9Nb22H18N120O82", "method": "Quenched from the melt with the learned potential PET-MAD, and partly relaxed in r²SCAN with the channel's inner planes held. The barriers use this stack's line-up, HSE06 edges for the channel, and dielectric-dependent PBE0 edges for the vibrating glass. The channel is two mirrored halves, whose backs are capped with hydrogen and face each other across a gap.", "check_against_measurements": {"summary": "Barriers for holes were compared with 18 photoemission values from three groups, mostly of simple oxides on GaN. A change of insulator within one group's values was 0.63 eV off, against 1.03 eV for predicting no change, but among the metal oxides alone it was hardly better than predicting no change. Barriers for electrons failed the same check (1.6 eV off, no better than no change), and oxynitrides, the interface's own dipole and the other properties are unchecked.", "properties": {"barrier for holes": {"bar": "missed, with an error in a change of 0.63 eV, where 0.5 was allowed and predicting no change gives 1.03", "least_change_taken_as_resolved": "0.65 eV"}}, "failed": {"barrier for electrons": "an error in a change of 1.63 eV, against a bar of 0.50 and 1.60 for predicting no change"}}, "known_limit": "Against 12 measured cases on GaN and SiC, ten of this method's conduction edges were within about 0.8 eV, as often high as low. MgO's was about 3 eV too low, and that of an oxide of Al and Ti 1.5 eV too high. So a change in the barrier for electrons between insulators was no better than predicting none.", "caveats": ["By our own rule, a cell is partly crystallised if its cations' strongest Bragg peak is over half a perfect crystal's. Glassy ones have 0.15 to 0.4 of it, and some lie between.", "The hybrid's gaps of these glasses can miss those of real films by about 2 eV either way. Silica's is 9.9 eV against a measured 8.9 (Afanas'ev and Stesmans, 2000), and MgO's barriers on GaN are 2.3 eV for holes and 0.1 for electrons, against a measured 1.2 and 2.8 (Supardan and colleagues, 2019)."], "quench_ps": 13.8, "partly_crystallised": false, "strongest_bragg_peak_of_the_cations": 0.241, "barriers_ev": {"electrons": 0.786, "holes": 1.605}, "r2scan_gap_at_one_k_point_ev": 2.354, "largest_force_left_ev_angstrom": 0.084, "structure_from_learned_potential": {"lattice_angstrom": [[9.567, 5.524, 0.0], [-9.567, 5.524, 0.0], [0.0, 0.0, 46.945]], "sites_fractional": [["Ga", 0.9945, 0.4975, 0.5971], ["Ga", 0.1606, 0.8273, 0.5953], ["Ga", 0.9904, 0.001, 0.5991], ["Ga", 0.1616, 0.3333, 0.5963], ["Ga", 0.3248, 0.6616, 0.5992], ["Ga", 0.324, 0.1625, 0.5967], ["Ga", 0.4896, 0.493, 0.5967], ["Ga", 0.6572, 0.8272, 0.597], ["Ga", 0.491, 0.999, 0.5972], ["Ga", 0.6615, 0.3336, 0.6001], ["Ga", 0.8325, 0.6664, 0.5974], ["Ga", 0.8272, 0.1653, 0.5976], ["N", 0.1618, 0.6615, 0.583], ["N", 0.3259, 0.9979, 0.5832], ["N", 0.1581, 0.1638, 0.5839], ["N", 0.3277, 0.4995, 0.5828], ["N", 0.4908, 0.831, 0.5849], ["N", 0.4941, 0.3281, 0.5845], ["N", 0.6621, 0.6608, 0.5844], ["N", 0.8229, 0.9956, 0.5842], ["N", 0.66, 0.1659, 0.5846], ["N", 0.8274, 0.4969, 0.5843], ["N", 0.9966, 0.8376, 0.5842], ["N", 0.9932, 0.3307, 0.5837], ["Ga", 0.1667, 0.6655, 0.542], ["Ga", 0.3328, 0.0001, 0.5419], ["Ga", 0.1652, 0.166, 0.5424], ["Ga", 0.3327, 0.5004, 0.542], ["Ga", 0.4982, 0.8327, 0.5428], ["Ga", 0.5, 0.3326, 0.5427], ["Ga", 0.6664, 0.6657, 0.5425], ["Ga", 0.8322, 0.9996, 0.5426], ["Ga", 0.666, 0.1671, 0.5429], ["Ga", 0.8323, 0.4991, 0.5427], ["Ga", 0.9995, 0.8346, 0.5425], ["Ga", 0.9991, 0.3332, 0.5423], ["N", 0.0, 0.5, 0.5287], ["N", 0.1667, 0.8333, 0.5287], ["N", 0.0, 0.0, 0.5287], ["N", 0.1667, 0.3333, 0.5287], ["N", 0.3333, 0.6667, 0.5287], ["N", 0.3333, 0.1667, 0.5287], ["N", 0.5, 0.5, 0.5287], ["N", 0.6667, 0.8333, 0.5287], ["N", 0.5, 0.0, 0.5287], ["N", 0.6667, 0.3333, 0.5287], ["N", 0.8333, 0.6667, 0.5287], ["N", 0.8333, 0.1667, 0.5287], ["Ga", 0.0, 0.5, 0.487], ["Ga", 0.1667, 0.8333, 0.487], ["Ga", 0.0, 0.0, 0.487], ["Ga", 0.1667, 0.3333, 0.487], ["Ga", 0.3333, 0.6667, 0.487], ["Ga", 0.3333, 0.1667, 0.487], ["Ga", 0.5, 0.5, 0.487], ["Ga", 0.6667, 0.8333, 0.487], ["Ga", 0.5, 0.0, 0.487], ["Ga", 0.6667, 0.3333, 0.487], ["Ga", 0.8333, 0.6667, 0.487], ["Ga", 0.8333, 0.1667, 0.487], ["N", 0.1667, 0.6667, 0.4734], ["N", 0.3333, 1.0, 0.4734], ["N", 0.1667, 0.1667, 0.4734], ["N", 0.3333, 0.5, 0.4734], ["N", 0.5, 0.8333, 0.4734], ["N", 0.5, 0.3333, 0.4734], ["N", 0.6667, 0.6667, 0.4734], ["N", 0.8333, 1.0, 0.4734], ["N", 0.6667, 0.1667, 0.4734], ["N", 0.8333, 0.5, 0.4734], ["N", 0.0, 0.8333, 0.4734], ["N", 1.0, 0.3333, 0.4734], ["Ga", 0.1667, 0.6667, 0.4317], ["Ga", 0.3333, 1.0, 0.4317], ["Ga", 0.1667, 0.1667, 0.4317], ["Ga", 0.3333, 0.5, 0.4317], ["Ga", 0.5, 0.8333, 0.4317], ["Ga", 0.5, 0.3333, 0.4317], ["Ga", 0.6667, 0.6667, 0.4317], ["Ga", 0.8333, 1.0, 0.4317], ["Ga", 0.6667, 0.1667, 0.4317], ["Ga", 0.8333, 0.5, 0.4317], ["Ga", 0.0, 0.8333, 0.4317], ["Ga", 1.0, 0.3333, 0.4317], ["N", 0.0, 0.5, 0.4181], ["N", 0.1667, 0.8333, 0.4181], ["N", 0.0, 0.0, 0.4181], ["N", 0.1667, 0.3333, 0.4181], ["N", 0.3333, 0.6667, 0.4181], ["N", 0.3333, 0.1667, 0.4181], ["N", 0.5, 0.5, 0.4181], ["N", 0.6667, 0.8333, 0.4181], ["N", 0.5, 0.0, 0.4181], ["N", 0.6667, 0.3333, 0.4181], ["N", 0.8333, 0.6667, 0.4181], ["N", 0.8333, 0.1667, 0.4181], ["Ga", 0.0, 0.5, 0.3764], ["Ga", 0.1667, 0.8333, 0.3764], ["Ga", 0.0, 0.0, 0.3764], ["Ga", 0.1667, 0.3333, 0.3764], ["Ga", 0.3333, 0.6667, 0.3764], ["Ga", 0.3333, 0.1667, 0.3764], ["Ga", 0.5, 0.5, 0.3764], ["Ga", 0.6667, 0.8333, 0.3764], ["Ga", 0.5, 0.0, 0.3764], ["Ga", 0.6667, 0.3333, 0.3764], ["Ga", 0.8333, 0.6667, 0.3764], ["Ga", 0.8333, 0.1667, 0.3764], ["N", 0.1667, 0.6667, 0.3627], ["N", 0.3333, 1.0, 0.3627], ["N", 0.1667, 0.1667, 0.3627], ["N", 0.3333, 0.5, 0.3627], ["N", 0.5, 0.8333, 0.3627], ["N", 0.5, 0.3333, 0.3627], ["N", 0.6667, 0.6667, 0.3627], ["N", 0.8333, 1.0, 0.3627], ["N", 0.6667, 0.1667, 0.3627], ["N", 0.8333, 0.5, 0.3627], ["N", 0.0, 0.8333, 0.3627], ["N", 1.0, 0.3333, 0.3627], ["H", 0.3333, 1.0, 0.341], ["H", 0.1667, 0.1667, 0.341], ["H", 0.3333, 0.5, 0.341], ["H", 0.5, 0.8333, 0.341], ["H", 0.6667, 0.6667, 0.341], ["H", 0.6667, 0.1667, 0.341], ["H", 0.8333, 0.5, 0.341], ["H", 0.0, 0.8333, 0.341], ["H", 1.0, 0.3333, 0.341], ["Ga", 0.0063, 0.5083, 0.0001], ["Ga", 0.1795, 0.8434, 0.9985], ["Ga", 0.0079, 0.0073, 0.0003], ["Ga", 0.1713, 0.3401, 0.0009], ["Ga", 0.3406, 0.6716, 0.9989], ["Ga", 0.3438, 0.1729, 0.9996], ["Ga", 0.5021, 0.5073, 0.0012], ["Ga", 0.6753, 0.8387, 0.0035], ["Ga", 0.509, 0.0037, 0.9984], ["Ga", 0.6748, 0.3469, 0.0003], ["Ga", 0.8419, 0.6714, 0.9983], ["Ga", 0.8367, 0.1705, 0.0006], ["N", 0.1762, 0.6755, 0.0133], ["N", 0.3439, 0.0069, 0.0133], ["N", 0.1766, 0.1739, 0.0134], ["N", 0.3353, 0.506, 0.0144], ["N", 0.5046, 0.8371, 0.0138], ["N", 0.5044, 0.3409, 0.0143], ["N", 0.6744, 0.6695, 0.0136], ["N", 0.8426, 0.0074, 0.0151], ["N", 0.6709, 0.1744, 0.0126], ["N", 0.8423, 0.5094, 0.0144], ["N", 0.0096, 0.8403, 0.0122], ["N", 0.0023, 0.3389, 0.0138], ["Ga", 0.1683, 0.6682, 0.0547], ["Ga", 0.3347, 0.0007, 0.0548], ["Ga", 0.1685, 0.1677, 0.055], ["Ga", 0.3334, 0.501, 0.0555], ["Ga", 0.4993, 0.8335, 0.0552], ["Ga", 0.5002, 0.3338, 0.0553], ["Ga", 0.6682, 0.6663, 0.0553], ["Ga", 0.8354, 0.0017, 0.056], ["Ga", 0.6667, 0.1675, 0.0547], ["Ga", 0.8347, 0.5016, 0.0553], ["Ga", 0.0016, 0.834, 0.0544], ["Ga", 0.0, 0.3344, 0.0552], ["N", 0.0, 0.5, 0.069], ["N", 0.1667, 0.8333, 0.069], ["N", 0.0, 0.0, 0.069], ["N", 0.1667, 0.3333, 0.069], ["N", 0.3333, 0.6667, 0.069], ["N", 0.3333, 0.1667, 0.069], ["N", 0.5, 0.5, 0.069], ["N", 0.6667, 0.8333, 0.069], ["N", 0.5, 0.0, 0.069], ["N", 0.6667, 0.3333, 0.069], ["N", 0.8333, 0.6667, 0.069], ["N", 0.8333, 0.1667, 0.069], ["Ga", 0.0, 0.5, 0.1106], ["Ga", 0.1667, 0.8333, 0.1106], ["Ga", 0.0, 0.0, 0.1106], ["Ga", 0.1667, 0.3333, 0.1106], ["Ga", 0.3333, 0.6667, 0.1106], ["Ga", 0.3333, 0.1667, 0.1106], ["Ga", 0.5, 0.5, 0.1106], ["Ga", 0.6667, 0.8333, 0.1106], ["Ga", 0.5, 0.0, 0.1106], ["Ga", 0.6667, 0.3333, 0.1106], ["Ga", 0.8333, 0.6667, 0.1106], ["Ga", 0.8333, 0.1667, 0.1106], ["N", 0.1667, 0.6667, 0.1243], ["N", 0.3333, 1.0, 0.1243], ["N", 0.1667, 0.1667, 0.1243], ["N", 0.3333, 0.5, 0.1243], ["N", 0.5, 0.8333, 0.1243], ["N", 0.5, 0.3333, 0.1243], ["N", 0.6667, 0.6667, 0.1243], ["N", 0.8333, 1.0, 0.1243], ["N", 0.6667, 0.1667, 0.1243], ["N", 0.8333, 0.5, 0.1243], ["N", 0.0, 0.8333, 0.1243], ["N", 1.0, 0.3333, 0.1243], ["Ga", 0.1667, 0.6667, 0.166], ["Ga", 0.3333, 1.0, 0.166], ["Ga", 0.1667, 0.1667, 0.166], ["Ga", 0.3333, 0.5, 0.166], ["Ga", 0.5, 0.8333, 0.166], ["Ga", 0.5, 0.3333, 0.166], ["Ga", 0.6667, 0.6667, 0.166], ["Ga", 0.8333, 1.0, 0.166], ["Ga", 0.6667, 0.1667, 0.166], ["Ga", 0.8333, 0.5, 0.166], ["Ga", 0.0, 0.8333, 0.166], ["Ga", 1.0, 0.3333, 0.166], ["N", 0.0, 0.5, 0.1796], ["N", 0.1667, 0.8333, 0.1796], ["N", 0.0, 0.0, 0.1796], ["N", 0.1667, 0.3333, 0.1796], ["N", 0.3333, 0.6667, 0.1796], ["N", 0.3333, 0.1667, 0.1796], ["N", 0.5, 0.5, 0.1796], ["N", 0.6667, 0.8333, 0.1796], ["N", 0.5, 0.0, 0.1796], ["N", 0.6667, 0.3333, 0.1796], ["N", 0.8333, 0.6667, 0.1796], ["N", 0.8333, 0.1667, 0.1796], ["Ga", 0.0, 0.5, 0.2213], ["Ga", 0.1667, 0.8333, 0.2213], ["Ga", 0.0, 0.0, 0.2213], ["Ga", 0.1667, 0.3333, 0.2213], ["Ga", 0.3333, 0.6667, 0.2213], ["Ga", 0.3333, 0.1667, 0.2213], ["Ga", 0.5, 0.5, 0.2213], ["Ga", 0.6667, 0.8333, 0.2213], ["Ga", 0.5, 0.0, 0.2213], ["Ga", 0.6667, 0.3333, 0.2213], ["Ga", 0.8333, 0.6667, 0.2213], ["Ga", 0.8333, 0.1667, 0.2213], ["N", 0.1667, 0.6667, 0.2349], ["N", 0.3333, 1.0, 0.2349], ["N", 0.1667, 0.1667, 0.2349], ["N", 0.3333, 0.5, 0.2349], ["N", 0.5, 0.8333, 0.2349], ["N", 0.5, 0.3333, 0.2349], ["N", 0.6667, 0.6667, 0.2349], ["N", 0.8333, 1.0, 0.2349], ["N", 0.6667, 0.1667, 0.2349], ["N", 0.8333, 0.5, 0.2349], ["N", 0.0, 0.8333, 0.2349], ["N", 1.0, 0.3333, 0.2349], ["H", 0.3333, 1.0, 0.2567], ["H", 0.1667, 0.1667, 0.2567], ["H", 0.3333, 0.5, 0.2567], ["H", 0.5, 0.8333, 0.2567], ["H", 0.6667, 0.6667, 0.2567], ["H", 0.6667, 0.1667, 0.2567], ["H", 0.8333, 0.5, 0.2567], ["H", 0.0, 0.8333, 0.2567], ["H", 1.0, 0.3333, 0.2567], ["O", 0.0949, 0.8515, 0.6793], ["O", 0.2503, 0.9357, 0.8567], ["O", 0.6621, 0.3277, 0.6394], ["O", 0.7264, 0.9305, 0.8715], ["O", 0.6839, 0.4107, 0.9641], ["O", 0.6422, 0.5749, 0.9182], ["Nb", 0.2896, 0.2341, 0.8834], ["O", 0.5228, 0.761, 0.6915], ["O", 0.6174, 0.4636, 0.7282], ["O", 0.012, 0.722, 0.8501], ["O", 0.3614, 0.374, 0.9149], ["O", 0.4402, 0.1135, 0.7616], ["Nb", 0.6701, 0.9552, 0.9348], ["O", 0.7157, 0.0356, 0.6789], ["O", 0.3183, 0.6123, 0.8048], ["Hf", 0.2803, 0.9761, 0.6588], ["Nb", 0.5744, 0.432, 0.827], ["O", 0.4382, 0.3047, 0.6823], ["Hf", 0.1735, 0.677, 0.9387], ["Nb", 0.0008, 0.6746, 0.6627], ["O", 0.3018, 0.4687, 0.6797], ["O", 0.9948, 0.3067, 0.6793], ["O", 0.7943, 0.4796, 0.8207], ["Nb", 0.7342, 0.2718, 0.9005], ["O", 0.338, 0.6659, 0.9586], ["Nb", 0.1356, 0.478, 0.6635], ["O", 0.6759, 0.7629, 0.7404], ["O", 0.6353, 0.0748, 0.9077], ["Nb", 0.4926, 0.6353, 0.6591], ["O", 0.8167, 0.1704, 0.6369], ["O", 0.2312, 0.8669, 0.9593], ["O", 0.638, 0.5479, 0.7893], ["O", 0.5473, 0.2584, 0.8143], ["Nb", 0.8602, 0.5303, 0.8557], ["O", 0.9501, 0.0151, 0.6377], ["Nb", 0.4038, 0.0827, 0.8004], ["O", 0.531, 0.0005, 0.9584], ["O", 0.8067, 0.486, 0.9008], ["Nb", 0.064, 0.7915, 0.7667], ["O", 0.4548, 0.9386, 0.8061], ["O", 0.1096, 0.6539, 0.777], ["O", 0.843, 0.5541, 0.6857], ["Nb", 0.6451, 0.4279, 0.6895], ["O", 0.2166, 0.8758, 0.8001], ["Hf", 0.4031, 0.574, 0.9265], ["O", 0.4406, 0.4602, 0.6349], ["Nb", 0.677, 0.9005, 0.7111], ["O", 0.1255, 0.6124, 0.6844], ["O", 0.1318, 0.1023, 0.8607], ["O", 0.6932, 0.566, 0.8573], ["Nb", 0.1939, 0.7712, 0.8742], ["O", 0.6587, 0.266, 0.6938], ["O", 0.555, 0.2415, 0.9163], ["O", 0.4485, 0.3093, 0.8615], ["O", 0.4083, 0.0061, 0.691], ["O", 0.091, 0.2131, 0.9038], ["O", 0.2879, 0.1395, 0.6366], ["Hf", 0.6577, 0.7275, 0.8777], ["O", 0.2585, 0.1105, 0.8108], ["O", 0.0214, 0.5497, 0.9622], ["Nb", 0.0059, 0.1822, 0.9421], ["O", 0.6125, 0.7726, 0.6348], ["O", 0.9101, 0.9123, 0.8451], ["O", 0.2293, 0.3998, 0.8623], ["O", 0.6107, 0.9948, 0.7317], ["O", 0.2053, 0.5338, 0.9117], ["Nb", 0.3081, 0.7616, 0.7898], ["Nb", 0.9244, 0.1076, 0.668], ["O", 0.687, 0.8626, 0.9656], ["O", 0.3885, 0.1801, 0.9608], ["O", 0.1292, 0.1674, 0.6801], ["O", 0.8732, 0.9791, 0.7003], ["O", 0.85, 0.0213, 0.9172], ["O", 0.0279, 0.0507, 0.9616], ["O", 0.0497, 0.7032, 0.9082], ["Hf", 0.093, 0.9394, 0.8305], ["O", 0.7422, 0.3048, 0.8629], ["Hf", 0.5255, 0.3769, 0.9402], ["O", 0.8572, 0.7968, 0.8978], ["Hf", 0.646, 0.1559, 0.6589], ["O", 0.4491, 0.5945, 0.8822], ["O", 0.9442, 0.2093, 0.8607], ["Nb", 0.8455, 0.6584, 0.9215], ["O", 0.3164, 0.8492, 0.9077], ["O", 0.0186, 0.5164, 0.6365], ["O", 0.2879, 0.0959, 0.9057], ["O", 0.4727, 0.0194, 0.6367], ["Hf", 0.3936, 0.0336, 0.9322], ["Nb", 0.2888, 0.2967, 0.6621], ["O", 0.9935, 0.8727, 0.7915], ["O", 0.8847, 0.6731, 0.7481], ["Nb", 0.0742, 0.3815, 0.8823], ["Nb", 0.9197, 0.0393, 0.8738], ["O", 0.1412, 0.3373, 0.9619], ["O", 0.4678, 0.5035, 0.9624], ["O", 0.6135, 0.5794, 0.6756], ["O", 0.1521, 0.3265, 0.6354], ["O", 0.3181, 0.6263, 0.6385], ["O", 0.0235, 0.5022, 0.8652], ["O", 0.5675, 0.7801, 0.9164], ["O", 0.87, 0.7095, 0.9593], ["O", 0.8344, 0.1511, 0.961], ["Nb", 0.6982, 0.6157, 0.7532], ["Nb", 0.3834, 0.5867, 0.842], ["O", 0.2915, 0.7005, 0.8549], ["O", 0.4195, 0.4503, 0.822], ["O", 0.1981, 0.9006, 0.7403], ["O", 0.8863, 0.6828, 0.635], ["O", 0.918, 0.3089, 0.9125], ["Hf", 0.4109, 0.9724, 0.7321], ["O", 0.1826, 0.8104, 0.6339], ["O", 0.3739, 0.7966, 0.7532], ["O", 0.5676, 0.714, 0.8381]]}, "structure_after_r2scan": {"lattice_angstrom": [[9.567, 5.524, 0.0], [-9.567, 5.524, 0.0], [0.0, 0.0, 46.945]], "sites_fractional": [["Ga", 0.9963, 0.4966, 0.5972], ["Ga", 0.1626, 0.8263, 0.5956], ["Ga", 0.992, 0.9999, 0.5992], ["Ga", 0.1635, 0.3325, 0.5963], ["Ga", 0.3264, 0.6602, 0.5993], ["Ga", 0.3254, 0.1612, 0.5966], ["Ga", 0.4913, 0.4919, 0.5966], ["Ga", 0.6587, 0.8258, 0.5971], ["Ga", 0.4926, 0.9981, 0.5976], ["Ga", 0.6634, 0.3318, 0.5995], ["Ga", 0.834, 0.6651, 0.5975], ["Ga", 0.8288, 0.1639, 0.5977], ["N", 0.1634, 0.6606, 0.5831], ["N", 0.3277, 0.9969, 0.5833], ["N", 0.1595, 0.1628, 0.5839], ["N", 0.3294, 0.4988, 0.5828], ["N", 0.4924, 0.8301, 0.5851], ["N", 0.4954, 0.3268, 0.5843], ["N", 0.6637, 0.6598, 0.5845], ["N", 0.8246, 0.9944, 0.5843], ["N", 0.6617, 0.164, 0.5845], ["N", 0.8297, 0.4963, 0.5842], ["N", 0.9985, 0.8365, 0.5844], ["N", 0.9947, 0.3297, 0.5838], ["Ga", 0.1668, 0.6654, 0.5421], ["Ga", 0.3331, 0.9999, 0.542], ["Ga", 0.1654, 0.1659, 0.5424], ["Ga", 0.3328, 0.5004, 0.542], ["Ga", 0.4983, 0.8327, 0.543], ["Ga", 0.5, 0.3325, 0.5426], ["Ga", 0.6666, 0.6656, 0.5426], ["Ga", 0.8324, 0.9995, 0.5426], ["Ga", 0.6661, 0.1667, 0.5429], ["Ga", 0.8327, 0.4991, 0.5427], ["Ga", 0.9999, 0.8346, 0.5426], ["Ga", 0.9993, 0.3331, 0.5424], ["N", 0.0, 0.5, 0.5287], ["N", 0.1667, 0.8333, 0.5287], ["N", 0.0, 0.0, 0.5287], ["N", 0.1667, 0.3333, 0.5287], ["N", 0.3333, 0.6667, 0.5287], ["N", 0.3333, 0.1667, 0.5287], ["N", 0.5, 0.5, 0.5287], ["N", 0.6667, 0.8333, 0.5287], ["N", 0.5, 0.0, 0.5287], ["N", 0.6667, 0.3333, 0.5287], ["N", 0.8333, 0.6667, 0.5287], ["N", 0.8333, 0.1667, 0.5287], ["Ga", 0.0, 0.5, 0.487], ["Ga", 0.1667, 0.8333, 0.487], ["Ga", 0.0, 0.0, 0.487], ["Ga", 0.1667, 0.3333, 0.487], ["Ga", 0.3333, 0.6667, 0.487], ["Ga", 0.3333, 0.1667, 0.487], ["Ga", 0.5, 0.5, 0.487], ["Ga", 0.6667, 0.8333, 0.487], ["Ga", 0.5, 0.0, 0.487], ["Ga", 0.6667, 0.3333, 0.487], ["Ga", 0.8333, 0.6667, 0.487], ["Ga", 0.8333, 0.1667, 0.487], ["N", 0.1667, 0.6667, 0.4734], ["N", 0.3333, 1.0, 0.4734], ["N", 0.1667, 0.1667, 0.4734], ["N", 0.3333, 0.5, 0.4734], ["N", 0.5, 0.8333, 0.4734], ["N", 0.5, 0.3333, 0.4734], ["N", 0.6667, 0.6667, 0.4734], ["N", 0.8333, 1.0, 0.4734], ["N", 0.6667, 0.1667, 0.4734], ["N", 0.8333, 0.5, 0.4734], ["N", 0.0, 0.8333, 0.4734], ["N", 1.0, 0.3333, 0.4734], ["Ga", 0.1667, 0.6667, 0.4317], ["Ga", 0.3333, 1.0, 0.4317], ["Ga", 0.1667, 0.1667, 0.4317], ["Ga", 0.3333, 0.5, 0.4317], ["Ga", 0.5, 0.8333, 0.4317], ["Ga", 0.5, 0.3333, 0.4317], ["Ga", 0.6667, 0.6667, 0.4317], ["Ga", 0.8333, 1.0, 0.4317], ["Ga", 0.6667, 0.1667, 0.4317], ["Ga", 0.8333, 0.5, 0.4317], ["Ga", 0.0, 0.8333, 0.4317], ["Ga", 1.0, 0.3333, 0.4317], ["N", 0.0, 0.5, 0.4181], ["N", 0.1667, 0.8333, 0.4181], ["N", 0.0, 0.0, 0.4181], ["N", 0.1667, 0.3333, 0.4181], ["N", 0.3333, 0.6667, 0.4181], ["N", 0.3333, 0.1667, 0.4181], ["N", 0.5, 0.5, 0.4181], ["N", 0.6667, 0.8333, 0.4181], ["N", 0.5, 0.0, 0.4181], ["N", 0.6667, 0.3333, 0.4181], ["N", 0.8333, 0.6667, 0.4181], ["N", 0.8333, 0.1667, 0.4181], ["Ga", 0.0, 0.5, 0.3764], ["Ga", 0.1667, 0.8333, 0.3764], ["Ga", 0.0, 0.0, 0.3764], ["Ga", 0.1667, 0.3333, 0.3764], ["Ga", 0.3333, 0.6667, 0.3764], ["Ga", 0.3333, 0.1667, 0.3764], ["Ga", 0.5, 0.5, 0.3764], ["Ga", 0.6667, 0.8333, 0.3764], ["Ga", 0.5, 0.0, 0.3764], ["Ga", 0.6667, 0.3333, 0.3764], ["Ga", 0.8333, 0.6667, 0.3764], ["Ga", 0.8333, 0.1667, 0.3764], ["N", 0.1667, 0.6667, 0.3627], ["N", 0.3333, 1.0, 0.3627], ["N", 0.1667, 0.1667, 0.3627], ["N", 0.3333, 0.5, 0.3627], ["N", 0.5, 0.8333, 0.3627], ["N", 0.5, 0.3333, 0.3627], ["N", 0.6667, 0.6667, 0.3627], ["N", 0.8333, 1.0, 0.3627], ["N", 0.6667, 0.1667, 0.3627], ["N", 0.8333, 0.5, 0.3627], ["N", 0.0, 0.8333, 0.3627], ["N", 1.0, 0.3333, 0.3627], ["H", 0.3333, 1.0, 0.341], ["H", 0.1667, 0.1667, 0.341], ["H", 0.3333, 0.5, 0.341], ["H", 0.5, 0.8333, 0.341], ["H", 0.6667, 0.6667, 0.341], ["H", 0.6667, 0.1667, 0.341], ["H", 0.8333, 0.5, 0.341], ["H", 0.0, 0.8333, 0.341], ["H", 1.0, 0.3333, 0.341], ["Ga", 0.0028, 0.5045, 0.0002], ["Ga", 0.178, 0.8401, 0.9983], ["Ga", 0.0057, 0.0043, 0.0007], ["Ga", 0.1691, 0.3365, 0.0003], ["Ga", 0.337, 0.6675, 0.9993], ["Ga", 0.3429, 0.1682, 0.9994], ["Ga", 0.4996, 0.5039, 0.0012], ["Ga", 0.6732, 0.8363, 0.0038], ["Ga", 0.5066, 0.9992, 0.9992], ["Ga", 0.6739, 0.3431, 0.0001], ["Ga", 0.84, 0.6695, 0.9984], ["Ga", 0.8348, 0.1675, 0.001], ["N", 0.1731, 0.6719, 0.0133], ["N", 0.3418, 0.0028, 0.0135], ["N", 0.1759, 0.1712, 0.013], ["N", 0.333, 0.5022, 0.0143], ["N", 0.5021, 0.8326, 0.0141], ["N", 0.5034, 0.3379, 0.0139], ["N", 0.6722, 0.6667, 0.0135], ["N", 0.8408, 0.0047, 0.0153], ["N", 0.669, 0.171, 0.0128], ["N", 0.8395, 0.5068, 0.0144], ["N", 0.0081, 0.8375, 0.0122], ["N", 0.0014, 0.3362, 0.0136], ["Ga", 0.1678, 0.6678, 0.0548], ["Ga", 0.3343, 0.0001, 0.0549], ["Ga", 0.1686, 0.1677, 0.0549], ["Ga", 0.3329, 0.5005, 0.0555], ["Ga", 0.4989, 0.833, 0.0555], ["Ga", 0.5001, 0.3335, 0.0551], ["Ga", 0.6678, 0.6658, 0.0553], ["Ga", 0.835, 0.0014, 0.0561], ["Ga", 0.6665, 0.1673, 0.0548], ["Ga", 0.8342, 0.5012, 0.0553], ["Ga", 0.0013, 0.8335, 0.0545], ["Ga", 0.0002, 0.3341, 0.0552], ["N", 0.0, 0.5, 0.069], ["N", 0.1667, 0.8333, 0.069], ["N", 0.0, 0.0, 0.069], ["N", 0.1667, 0.3333, 0.069], ["N", 0.3333, 0.6667, 0.069], ["N", 0.3333, 0.1667, 0.069], ["N", 0.5, 0.5, 0.069], ["N", 0.6667, 0.8333, 0.069], ["N", 0.5, 0.0, 0.069], ["N", 0.6667, 0.3333, 0.069], ["N", 0.8333, 0.6667, 0.069], ["N", 0.8333, 0.1667, 0.069], ["Ga", 0.0, 0.5, 0.1106], ["Ga", 0.1667, 0.8333, 0.1106], ["Ga", 0.0, 0.0, 0.1106], ["Ga", 0.1667, 0.3333, 0.1106], ["Ga", 0.3333, 0.6667, 0.1106], ["Ga", 0.3333, 0.1667, 0.1106], ["Ga", 0.5, 0.5, 0.1106], ["Ga", 0.6667, 0.8333, 0.1106], ["Ga", 0.5, 0.0, 0.1106], ["Ga", 0.6667, 0.3333, 0.1106], ["Ga", 0.8333, 0.6667, 0.1106], ["Ga", 0.8333, 0.1667, 0.1106], ["N", 0.1667, 0.6667, 0.1243], ["N", 0.3333, 1.0, 0.1243], ["N", 0.1667, 0.1667, 0.1243], ["N", 0.3333, 0.5, 0.1243], ["N", 0.5, 0.8333, 0.1243], ["N", 0.5, 0.3333, 0.1243], ["N", 0.6667, 0.6667, 0.1243], ["N", 0.8333, 1.0, 0.1243], ["N", 0.6667, 0.1667, 0.1243], ["N", 0.8333, 0.5, 0.1243], ["N", 0.0, 0.8333, 0.1243], ["N", 1.0, 0.3333, 0.1243], ["Ga", 0.1667, 0.6667, 0.166], ["Ga", 0.3333, 1.0, 0.166], ["Ga", 0.1667, 0.1667, 0.166], ["Ga", 0.3333, 0.5, 0.166], ["Ga", 0.5, 0.8333, 0.166], ["Ga", 0.5, 0.3333, 0.166], ["Ga", 0.6667, 0.6667, 0.166], ["Ga", 0.8333, 1.0, 0.166], ["Ga", 0.6667, 0.1667, 0.166], ["Ga", 0.8333, 0.5, 0.166], ["Ga", 0.0, 0.8333, 0.166], ["Ga", 1.0, 0.3333, 0.166], ["N", 0.0, 0.5, 0.1796], ["N", 0.1667, 0.8333, 0.1796], ["N", 0.0, 0.0, 0.1796], ["N", 0.1667, 0.3333, 0.1796], ["N", 0.3333, 0.6667, 0.1796], ["N", 0.3333, 0.1667, 0.1796], ["N", 0.5, 0.5, 0.1796], ["N", 0.6667, 0.8333, 0.1796], ["N", 0.5, 0.0, 0.1796], ["N", 0.6667, 0.3333, 0.1796], ["N", 0.8333, 0.6667, 0.1796], ["N", 0.8333, 0.1667, 0.1796], ["Ga", 0.0, 0.5, 0.2213], ["Ga", 0.1667, 0.8333, 0.2213], ["Ga", 0.0, 0.0, 0.2213], ["Ga", 0.1667, 0.3333, 0.2213], ["Ga", 0.3333, 0.6667, 0.2213], ["Ga", 0.3333, 0.1667, 0.2213], ["Ga", 0.5, 0.5, 0.2213], ["Ga", 0.6667, 0.8333, 0.2213], ["Ga", 0.5, 0.0, 0.2213], ["Ga", 0.6667, 0.3333, 0.2213], ["Ga", 0.8333, 0.6667, 0.2213], ["Ga", 0.8333, 0.1667, 0.2213], ["N", 0.1667, 0.6667, 0.2349], ["N", 0.3333, 1.0, 0.2349], ["N", 0.1667, 0.1667, 0.2349], ["N", 0.3333, 0.5, 0.2349], ["N", 0.5, 0.8333, 0.2349], ["N", 0.5, 0.3333, 0.2349], ["N", 0.6667, 0.6667, 0.2349], ["N", 0.8333, 1.0, 0.2349], ["N", 0.6667, 0.1667, 0.2349], ["N", 0.8333, 0.5, 0.2349], ["N", 0.0, 0.8333, 0.2349], ["N", 1.0, 0.3333, 0.2349], ["H", 0.3333, 1.0, 0.2567], ["H", 0.1667, 0.1667, 0.2567], ["H", 0.3333, 0.5, 0.2567], ["H", 0.5, 0.8333, 0.2567], ["H", 0.6667, 0.6667, 0.2567], ["H", 0.6667, 0.1667, 0.2567], ["H", 0.8333, 0.5, 0.2567], ["H", 0.0, 0.8333, 0.2567], ["H", 1.0, 0.3333, 0.2567], ["O", 0.0922, 0.8475, 0.6789], ["O", 0.246, 0.919, 0.8558], ["O", 0.6662, 0.3224, 0.6385], ["O", 0.7077, 0.8979, 0.8735], ["O", 0.6824, 0.3941, 0.9628], ["O", 0.639, 0.5573, 0.9172], ["Nb", 0.2734, 0.2091, 0.8851], ["O", 0.5278, 0.7581, 0.6916], ["O", 0.6102, 0.4572, 0.729], ["O", 0.0029, 0.7038, 0.8506], ["O", 0.3486, 0.3515, 0.9162], ["O", 0.424, 0.0901, 0.7627], ["Nb", 0.6553, 0.9333, 0.9345], ["O", 0.7186, 0.0343, 0.6798], ["O", 0.3137, 0.5937, 0.8056], ["Hf", 0.2803, 0.9727, 0.6593], ["Nb", 0.5574, 0.412, 0.8273], ["O", 0.4411, 0.3004, 0.6817], ["Hf", 0.1648, 0.6663, 0.9393], ["Nb", 0.001, 0.6703, 0.6628], ["O", 0.3052, 0.4672, 0.6797], ["O", 0.9998, 0.3038, 0.679], ["O", 0.7864, 0.4629, 0.8201], ["Nb", 0.7203, 0.2571, 0.9003], ["O", 0.3245, 0.6494, 0.9591], ["Nb", 0.14, 0.4767, 0.6636], ["O", 0.6826, 0.759, 0.7407], ["O", 0.6065, 0.0555, 0.91], ["Nb", 0.4959, 0.6324, 0.6593], ["O", 0.8185, 0.1655, 0.637], ["O", 0.2268, 0.8556, 0.9592], ["O", 0.6249, 0.5332, 0.7906], ["O", 0.5324, 0.2406, 0.8145], ["Nb", 0.8513, 0.5103, 0.8549], ["O", 0.9527, 0.012, 0.638], ["Nb", 0.3893, 0.0603, 0.8015], ["O", 0.5233, 0.9825, 0.9597], ["O", 0.8022, 0.4673, 0.9008], ["Nb", 0.0548, 0.7666, 0.7675], ["O", 0.4423, 0.9181, 0.8071], ["O", 0.1032, 0.6308, 0.7778], ["O", 0.8432, 0.55, 0.686], ["Nb", 0.6456, 0.4244, 0.6908], ["O", 0.2057, 0.8536, 0.8002], ["Hf", 0.3777, 0.5472, 0.9274], ["O", 0.4446, 0.4585, 0.6347], ["Nb", 0.6794, 0.8961, 0.712], ["O", 0.1281, 0.6104, 0.6845], ["O", 0.1128, 0.0708, 0.863], ["O", 0.6797, 0.5383, 0.858], ["Nb", 0.1905, 0.7581, 0.8743], ["O", 0.66, 0.2636, 0.6938], ["O", 0.5429, 0.2342, 0.9142], ["O", 0.4278, 0.2861, 0.862], ["O", 0.3989, 0.992, 0.6923], ["O", 0.0812, 0.1978, 0.9043], ["O", 0.2892, 0.1367, 0.6364], ["Hf", 0.641, 0.6951, 0.8798], ["O", 0.2427, 0.087, 0.8114], ["O", 0.011, 0.5395, 0.9622], ["Nb", 0.9951, 0.1709, 0.9426], ["O", 0.6147, 0.77, 0.6348], ["O", 0.8929, 0.8938, 0.8435], ["O", 0.2135, 0.3759, 0.8621], ["O", 0.6043, 0.9827, 0.7323], ["O", 0.1863, 0.5141, 0.9115], ["Nb", 0.3002, 0.7403, 0.7904], ["Nb", 0.9259, 0.1036, 0.6684], ["O", 0.6857, 0.8553, 0.9657], ["O", 0.3901, 0.1686, 0.9609], ["O", 0.1335, 0.1645, 0.68], ["O", 0.8762, 0.9771, 0.7007], ["O", 0.8372, 0.0087, 0.9177], ["O", 0.0177, 0.04, 0.9618], ["O", 0.0419, 0.6882, 0.9079], ["Hf", 0.0774, 0.9156, 0.8307], ["O", 0.7246, 0.2829, 0.8628], ["Hf", 0.5202, 0.3646, 0.9409], ["O", 0.8505, 0.7797, 0.8974], ["Hf", 0.6501, 0.1547, 0.6589], ["O", 0.4309, 0.5695, 0.8839], ["O", 0.9264, 0.1819, 0.8612], ["Nb", 0.8425, 0.6436, 0.9216], ["O", 0.3107, 0.8333, 0.9076], ["O", 0.0211, 0.5137, 0.6366], ["O", 0.2762, 0.0718, 0.9066], ["O", 0.4751, 0.0182, 0.6372], ["Hf", 0.3993, 0.0232, 0.9313], ["Nb", 0.2914, 0.2942, 0.6619], ["O", 0.981, 0.8476, 0.7918], ["O", 0.8724, 0.6448, 0.7502], ["Nb", 0.0578, 0.3572, 0.8824], ["Nb", 0.9027, 0.0118, 0.8738], ["O", 0.1398, 0.3291, 0.961], ["O", 0.4635, 0.4929, 0.9623], ["O", 0.615, 0.5749, 0.6756], ["O", 0.1566, 0.3263, 0.6352], ["O", 0.321, 0.6245, 0.6385], ["O", 0.007, 0.473, 0.8634], ["O", 0.5491, 0.7544, 0.9184], ["O", 0.8627, 0.6984, 0.959], ["O", 0.831, 0.1487, 0.9616], ["Nb", 0.6915, 0.6054, 0.755], ["Nb", 0.368, 0.5591, 0.843], ["O", 0.2783, 0.6768, 0.8551], ["O", 0.3984, 0.421, 0.8216], ["O", 0.1853, 0.8724, 0.7404], ["O", 0.8871, 0.6786, 0.6349], ["O", 0.9033, 0.2875, 0.912], ["Hf", 0.3999, 0.9515, 0.7331], ["O", 0.1863, 0.8083, 0.6341], ["O", 0.3664, 0.7756, 0.7536], ["O", 0.5555, 0.6786, 0.8397]]}, "definitions": "The barrier for holes is the channel's valence edge less the insulator's, and that for electrons is the insulator's conduction edge less the channel's. By our own rule, the glass's valence edge passes over one filled level for every 20 anions, which in oxides usually puts it 0.2 to 0.7 eV under the highest, and with nitrogen can put it further. Its conduction edge passes over up to as many empty levels that are spread over fewer than ten atoms.", "run_times": ["r²SCAN and HSE06 on the channel's crystal (4 atoms): 11 s on 16 vCPUs (Intel Xeon).", "melt, quench and vibrations of the glass with PET-MAD, 6 runs (97 atoms): 1,146 to 1,656 s each on 4 vCPUs (Intel Xeon).", "r²SCAN relaxation of the glass in the DFT code, 6 runs (97 atoms): 334 to 784 s each on 16 vCPUs (AMD EPYC).", "levels of the glass in the DFT code, once with HSE06 and twice with dielectric-dependent PBE0, 6 runs (97 atoms): 303 to 665 s each on 16 vCPUs (AMD EPYC, Intel Xeon).", "melt and quench of the insulator on the channel with PET-MAD, 10 runs (281 atoms): 1,244 to 2,333 s each on 16 vCPUs (AMD EPYC).", "r²SCAN relaxation of the stack in the DFT code, 10 runs (371 atoms): 464 to 2,233 s each on 16 vCPUs (AMD EPYC, Intel Xeon)."]}